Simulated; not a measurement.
{"step": "CH3Cl* → CH3* + Cl*", "face": "Co(0001)", "about": "Part of a network of reactions for the thermal atomic layer deposition of Co on itself. The slab was cut from the crystal at rev-vdW-DF2's lattice (a = 2.478, c = 4.003 Å), and is 6.0 Å thick, with its lowest 50% of atoms held. It's a magnet in rev-vdW-DF2, with up to 1.7 μB on an atom, and the learned potentials that proposed its structures take no spin. In rev-vdW-DF2's tests of this slab with Cl, CO and an adatom, a finer k-mesh than the energies' moved an energy of adsorption by up to 0.02 eV (1.2%), a wider cell (where the site was the same) by 0.01 eV (0.7%), and more held layers by 0.02 eV (0.9%), where the percentages are of those energies' mean size. r²SCAN+rVV10 makes the clean slab a stronger magnet than rev-vdW-DF2 does (1.80 μB an atom against 1.67), and can stand apart on it: counted from CH₄ and H₂, it puts a C atom 0.67 eV higher, against at most 0.13 on the pure metals without spin.", "method": "Plane-wave PAW DFT in our DFT code. rev-vdW-DF2 made the structures and vibrations, from starts that learned potentials proposed, and r²SCAN+rVV10, optB88-vdW and RPBE are single points on those structures. optB88-vdW is close kin to rev-vdW-DF2, so their agreement shows little, and RPBE has no dispersion, so it binds large fragments too weakly. A star marks what is adsorbed. Each fragment is alone in its cell on a clean face, where a film that grows is crowded and rough. Energies are electronic, with no zero-point energy unless they say so. The slab is Co64, with its lowest 32 atoms held, in a cell of 0.85 nm² by 22.5 Å, with a dipole correction. Its k-mesh is 2×2 shifted for structures and 3×3 shifted for energies, which are extrapolated from a Gaussian smearing of 0.2 eV. Each energy had a search for lower electronic states. rev-vdW-DF2's also tested for a magnet, and the other methods have spin only where it found one. Wavenumbers are with the slab held still, so by the reduced mass the stretch of a bond to one of its atoms is too low, by up to about half where that atom is much the lighter. Reactants and products are each at their lowest found, and apart, from runs that aren't among those timed here. Free molecules and solids were relaxed in rev-vdW-DF2 too, in cells and meshes of their own, and each method has one cutoff for them and the slab. Atoms count as bonded within 1.22 times the sum of their covalent radii plus 0.1 Å, and hollows of different stacking aren't told apart.", "search": "The learned potential PET-MAD began 18 scans and 40 guesses with the bonds half made, and refined the lowest, which it also tried at 24 other places. Another learned potential climbed from 32 copies of the lowest tops. DFT tried 4 of the lowest paths, and a lower one may exist. Moves between sites and conformers are taken to be faster than the step. One calculator jumped between all these structures, which is the likely cause of any warning on its trajectory's energy.", "known_errors": ["Against 15 barriers of small molecules on Ru, Rh, Ir and NiAl, derived from measurements (three are those of functionals that match molecular beams, one of them RPBE), the mean absolute error was 0.41 eV (46% of the mean size) in rev-vdW-DF2, 0.50 (55%) in r²SCAN+rVV10, 0.35 (39%) in optB88-vdW and 0.16 (18%) in RPBE. On average rev-vdW-DF2 put the 7 from the gas 0.56 eV (77%) too low, the 5 splittings on the surface 0.29 eV (31%) too low and the 3 recombinations 0.28 eV (22%) too high. In rev-vdW-DF2, 29 differences between them of over 0.2 eV (0.87 on average) were 58% off, and 86% had the right sign. So rev-vdW-DF2 missed our pass mark (0.2 eV and 25%, with differences under 50% off and 85% right in sign). RPBE met it. Trends between faces are barely tested. No measured case had a halogen, a precursor or a large ligand, or was on Mo or a silicide.", "A random 162 steps were searched again on PET-MAD alone, about three times as hard and from another seed. In rev-vdW-DF2 its top was over 0.1 eV lower (about 14% of a typical barrier) in 24, and that much higher in 11. Only 10 of the lower ones were converged saddles that lead to the products, and those were at most 0.5 eV lower.", "As a test of the program alone, VASP made r²SCAN+rVV10 single points on the same structures for 1099 steps of smaller fragments without spin. Its barriers differed from our DFT code's by a mean 0.004 eV (0.6% of their mean size), and by at most 0.03."], "outcome": "The top is a saddle that was converged on DFT's forces, with a negative curvature along its mode. DFT relaxations from its two sides gave the structures before and after it. Those could stop at 0.05 eV/Å, so either may be a shelf and no true minimum.", "top_above_the_reactants_eV": {"rev-vdW-DF2": 0.5, "r²SCAN+rVV10": 0.31, "optB88-vdW": 0.49, "RPBE": 0.53, "range": "0.22 eV, 48% of their mean size (0.19 eV without RPBE)"}, "top_above_the_free_molecule_eV": {"rev-vdW-DF2": 0.03, "r²SCAN+rVV10": -0.25, "optB88-vdW": -0.02, "RPBE": 0.68, "range": "0.93 eV, 380% of their mean size (0.28 eV without RPBE)", "signs": "differ, but only by RPBE's"}, "reaction_energy_eV": {"rev-vdW-DF2": -1.69, "r²SCAN+rVV10": -2.0, "optB88-vdW": -1.57, "RPBE": -1.27, "range": "0.73 eV, 45% of their mean size (0.43 eV without RPBE)", "signs": "agree"}, "rates": {"about": "By transition-state theory, at kT/h over the highest in free energy of the top and the two sides, with no tunnelling, diffusion or count of equivalent paths. Where two fragments meet, a constant is per site, and is to be multiplied by both coverages. The adsorbate's atoms vibrate harmonically on a rigid slab, with imaginary modes and those under 50 cm⁻¹ raised to that, which understates the entropy of what is loosely bound.", "°C": [200, 300, 400], "forward": {"rev-vdW-DF2_zero_point_change_to_the_top_eV": -0.12, "rev-vdW-DF2_prefactor_over_the_top_at_300_°C_per_s": "1.6e+13", "log10_rate_constant_per_s": {"rev-vdW-DF2": [9.0, 9.8, 10.4], "r²SCAN+rVV10": [11.0, 11.5, 11.9], "optB88-vdW": [9.1, 9.9, 10.5], "RPBE": [8.6, 9.5, 10.2], "range": [2.4, 2.0, 1.7], "range_without_RPBE": [2.0, 1.7, 1.5]}}, "backward": {"rev-vdW-DF2_zero_point_change_to_the_top_eV": -0.02, "rev-vdW-DF2_prefactor_over_the_top_at_300_°C_per_s": "6.4e+14", "log10_rate_constant_per_s": {"rev-vdW-DF2": [-8.4, -4.3, -1.4], "r²SCAN+rVV10": [-9.7, -5.3, -2.3], "optB88-vdW": [-7.1, -3.2, -0.4], "RPBE": [-4.4, -0.9, 1.5], "range": [5.3, 4.4, 3.8], "range_without_RPBE": [2.6, 2.1, 1.9]}}, "from_the_gas": {"about": "Of an ideal gas that is trapped at every collision, and then either leaves or takes this step, on 15 sites a nm².", "collisions_per_site_and_s_at_10_Pa": [11000.0, 10000.0, 9500.0], "log10_chance_per_collision": {"rev-vdW-DF2": [-1.5, -1.4, -1.2], "r²SCAN+rVV10": [0.0, 0.0, -0.1], "optB88-vdW": [-1.0, -1.0, -0.9], "RPBE": [-8.4, -7.1, -6.1], "range": [8.4, 7.1, 6.0], "range_without_RPBE": [1.5, 1.4, 1.1]}}}, "in_rev-vdW-DF2": {"apart": {"CH3Cl*": "Cl to 1 Co", "CH3*": "C to 3 Co", "Cl*": "Cl to 3 Co"}, "along_the_path": {"before": {"eV_against_the_top_on_the_structures_mesh": -0.47, "parting_C1–Cl5_Å": 1.82, "bonded": "Cl to 1 Co"}, "top": {"eV_against_the_top_on_the_structures_mesh": 0.0, "parting_C1–Cl5_Å": 2.46, "bonded": "Cl to 3 Co"}, "after": {"eV_against_the_top_on_the_structures_mesh": -2.18, "parting_C1–Cl5_Å": 4.29, "bonded": "C to 3 Co; Cl to 3 Co"}}, "at_the_top": {"bonds_to_the_slab_Å": {"Cl5–Co(s)": [2.32, 2.32, 2.46]}, "own_bonds_Å": {"C1–H2": 1.09, "C1–H3": 1.09, "C1–H4": 1.09}, "bader_charge_e": -0.35, "bader_charges_e": {"C1": -0.06, "H2": 0.06, "H3": 0.05, "H4": 0.06, "Cl5": -0.45}, "work_function_eV": {"clean": 5.21, "with_it": 4.67}, "d_band_centre_of_the_bonded_atoms_when_clean_eV": -1.39, "moment_of_the_cell_μB": {"clean": 106.89, "with_it": 106.12}, "largest_move_of_a_slab_atom_Å": 0.06, "wavenumbers_cm-1": "201i 23i 50 57 102 125 202 479 494 812 1363 1365 3018 3188 3192", "structure_Å": "C1 0.00 0.00 3.70; H2 0.04 1.05 3.42; H3 -0.64 -0.29 4.53; H4 0.83 -0.64 3.43; Cl5 -1.51 -0.72 1.89; Co(s) -2.91 -1.52 0.04; Co(s) -0.36 -1.52 0.05; Co(s) -1.64 0.68 0.04"}}, "notes": ["In RPBE the reactant lies above the free molecule at this structure, so that method's rates here mean little.", "No barrier was sought between the gas and its adsorbed state."], "run_times": ["a search for a fragment's poses with the learned potential PET-MAD (69 atoms): 124 s on 16 vCPUs (AMD EPYC).", "a search for a step's saddles with the learned potential PET-MAD (69 atoms): 1,308 s on 16 vCPUs (Intel Xeon).", "rev-vdW-DF2 search for a saddle and its ends in our DFT code, with the learned potential PET-MAD choosing the steps, 2 runs (69 atoms): 1,476 to 1,881 s each on 16 vCPUs (AMD EPYC, Intel Xeon).", "rev-vdW-DF2 relaxation of a slab in our DFT code (64 atoms): 82 s on 16 vCPUs (Intel Xeon).", "rev-vdW-DF2 single point on a slab in our DFT code, with a search for lower electronic states, 3 runs (64 to 69 atoms): 138 to 294 s each on 16 vCPUs (AMD EPYC, Intel Xeon).", "r²SCAN+rVV10 single point on a slab in our DFT code, with a search for lower electronic states, 2 runs (64 to 69 atoms): 241 to 378 s each on 16 vCPUs (AMD EPYC).", "optB88-vdW single point on a slab in our DFT code, with a search for lower electronic states, 2 runs (64 to 69 atoms): 277 to 313 s each on 16 vCPUs (AMD EPYC, Intel Xeon).", "RPBE single point on a slab in our DFT code, with a search for lower electronic states, 2 runs (64 to 69 atoms): 124 to 464 s each on 16 vCPUs (AMD EPYC, Intel Xeon).", "searches for saddles and their ends with a learned potential, and not DFT (69 atoms): 7 s on one shared H100.", "rev-vdW-DF2 force constants of an adsorbate by finite differences in our DFT code (69 atoms): 509 s on 16 vCPUs (AMD EPYC)."]}